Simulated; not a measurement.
{"formula": "FeCoGa", "space_group": "P-3m1", "property": "magnetic ground state among collinear orders", "method": {"name": "r²SCAN", "program": "dft", "known_error": "On metals of V to Ni other than oxides and halides in our tests, it told rightly whether a magnet has a net moment or is an antiferromagnet in 82 of 96, made strong magnets' net moments 14% too large on average, and gave moments to 13 of 22 that have no magnetic order. Its competing phases and elements may have used any of our builds. Put on one zero, their energies agreed within 0.13 meV per atom in nine of ten, but about one magnetic run in fifty ended in another state."}, "notes": ["The moments are spins alone, and a site's is that within a sphere whose radius is about 0.4 of its atom's shortest bond.", "A label such as Fe2 counts that element's sites, in the structure's order.", "Moments that are too large can reverse the polarisation's sign, as they do in iron.", "r²SCAN puts the magnetic metals Cr, Fe and Co too low in energy beside many of their compounds, so one that has been made can seem unstable, most of all where that element is among its competing phases.", "In our tests r²SCAN made most magnetic metals' net moments too large, a few by over half. A weak moment can be several times too large, and even a large one may not be real."], "caution": "Some of these results are doubtful; see the notes after them.", "structure": {"cell": {"a": 4.084, "c": 4.968}, "sites": [["Fe", "1a", 0, 0, 0], ["Fe", "1b", 0, 0, 0.5], ["Co", "2d", "1/3", "2/3", 0.1831], ["Ga", "2d", "1/3", "2/3", 0.6932]], "relaxed_in": "r²SCAN", "starting_structure": "a calculated one from the Alexandria database"}, "values": {"magnetic_order": "ferromagnetic", "kind_of_order_is_decided_in_this_method": true, "net_moment_μB_per_formula_unit": 3.92, "magnetisation_T": 1.27, "site_moments_μB": {"Fe2": 2.61, "Fe1": 2.96, "Co": 1.42, "Ga": -0.07}, "spin_polarisation_at_fermi_level_percent": -21, "list_of_orders_from_another_structure_or_filling": [{"order": "parallel spins", "energy_meV_per_magnetic_atom": 0}, {"order": "spins opposed in none of the Fe–Fe pairs at 2.48 Å, 1/6 of the Co–Fe pairs at 2.67 Å and 1/3 of the Co–Co pairs at 3.43 Å", "energy_meV_per_magnetic_atom": 41}, {"order": "spins opposed in none of the Fe–Fe pairs at 2.48 Å, 1/3 of the Co–Fe pairs at 2.67 Å and 2/3 of the Co–Co pairs at 3.43 Å (1.0 μB on Co)", "energy_meV_per_magnetic_atom": 87}, {"order": "spins opposed in all of the Fe–Fe pairs at 2.48 Å, half of the Co–Fe pairs at 2.67 Å and all of the Co–Co pairs at 3.43 Å", "energy_meV_per_magnetic_atom": 221}]}, "ground_state": {"method": "r²SCAN", "program": "dft", "energy_above_hull_meV_per_atom": 75}, "notes_on_the_results": {"notes": ["By their coarse meshes of k-points, the list's energies can be several meV off.", "The runs in the list of orders had another structure, spin state or filling of the orbitals than the ground state, so their energies don't measure the coupling of its spins.", "The polarisation is averaged over about 0.1 eV, and is negative since it favours the minority spin.", "The crystal's relaxation began in space group P6_3/mmc with 6 atoms in the primitive cell, and didn't keep that symmetry.", "This is the lowest state found from 11 collinear starts. The list's distances and energies, per Fe or Co atom, are from rougher runs with fewer k-points, on the structure to which parallel spins first relaxed. With the two compared states relaxed and with the full k-points, the best other state of short period (spins opposed in half of the Fe–Fe pairs at 2.48 Å, 1/4 of Co–Fe at 2.67 Å and half of Co–Co at 3.43 Å) lies 51 meV per Fe or Co atom higher. An order that turns over less often, as with two layers up and two down, or unevenly, as with one spin in four, lies closer to parallel spins, at +41 meV per Fe or Co atom in the rougher runs, but isn't counted as the best other state. The list leaves out further states, from +110 up.", "Parallel spins gain 89 meV per Fe or Co atom by a distortion that changes the crystal's symmetry, to which an opposed order led, and the comparison allows for that."]}}